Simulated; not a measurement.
{"formula": "Rb2Tl2HgBr6", "space_group": "C2/m", "property": "effective masses", "method": {"name": "r²SCAN+rVV10 without spin–orbit coupling or phonons, as the bare bands' conductivity masses, averaged over each edge's carriers at 300 K", "program": "The DFT code and BoltzTraP2 26.3.1", "known_error": "In our tests against HSE06 with spin–orbit coupling, r²SCAN's mean masses were 8% off for the electrons of 12 semiconductors and 13% off for the holes of nine, which were mostly too light."}, "notes": ["A carrier's mass is the harmonic mean over directions.", "The distance to the next band is the least at one k-point, among the states within 0.1 eV of the edge.", "Spin–orbit coupling on its heavy atoms can change the masses markedly.", "Coordinates of k are in the reciprocal axes of the conventional cell.", "The remaining notes are on the crystal's structure and ground state.", "Without spin–orbit coupling, the gap in r²SCAN+rVV10 of a halide of Tl or Pb is typically about 10% too narrow."], "values": {"electron_mass_mₑ": 1.4, "electron_masses_by_direction_mₑ": {"along [101]": 0.82, "along b": 1.2, "at 6° from [10−1]": 26}, "electron_density_of_states_mass_mₑ": 3.4, "effective_density_of_conduction_states_at_300_K_per_cm3": 1.6e+20, "conduction_bottom_at": "near k = (0.59, 0, −0.06)", "distance_to_the_next_conduction_band_eV": 1.62, "hole_mass_mₑ": 1.1, "hole_masses_by_direction_mₑ": {"at 5° from [101]": 0.71, "along b": 0.93, "along [10−1]": 3.0}, "hole_density_of_states_mass_mₑ": 1.8, "effective_density_of_valence_states_at_300_K_per_cm3": 6.1e+19, "valence_top_at": "near k = (0.59, 0, −0.06)", "distance_to_the_next_valence_band_eV": 0.38}, "structure": {"cell": {"a": 8.446, "b": 13.431, "c": 7.627, "beta": 110.3}, "sites": [["Rb", "4g", 0, 0.3426, 0], ["Tl", "4h", 0, 0.1853, 0.5], ["Hg", "2a", 0, 0, 0], ["Br", "4i", 0.1894, 0, 0.7551], ["Br", "8j", 0.221, 0.1458, 0.2308]], "relaxed_in": "r²SCAN+rVV10", "starting_structure": "a calculated one from the Alexandria database"}, "ground_state": {"method": "r²SCAN+rVV10", "program": "dft", "energy_above_hull_meV_per_atom": 69, "magnetic_order": "none"}, "run_times": {"this_property": ["r²SCAN+rVV10 single point with band energies, 5 runs (11 atoms, 3×3×3 k-mesh): from 3 s (bands at 46 k-points) to 27 s (bands at 320 k-points) on 16 vCPUs, summing to 95 s.", "r²SCAN+rVV10 single point with band energies (11 atoms, 3×3×3 k-mesh, bands at 2 k-points): 11 s on 4 vCPUs (Intel Xeon).", "BoltzTraP2, band interpolation and Boltzmann transport (11 atoms, 3 bands, 551 irreducible k-points): 4 s on 4 vCPUs (Intel Xeon).", "Together these used 26 vCPU-minutes."]}}